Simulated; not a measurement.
{"formula": "LaCoC2", "space_group": "Cc", "property": "vacancy", "of": {"defect": "C vacancy", "site": ["C", "4a", 0.4836, 0.0765, 0.9238], "charge": 0}, "method": {"name": "r²SCAN supercell, relaxed in a fixed cell", "program": "dft", "known_error": "In 25 pure metals the vacancy's energy was 0.3 eV from the measured one on average and up to 1.1 eV off; no alloy or metallic compound was checked, and of magnetic compounds only two oxides, whose O vacancies were 0.3 and 0.9 eV too high."}, "notes": ["It is in a supercell of 64 atoms that repeats every 9.9 Å.", "In the compound the chemical potential of C is at most its element's, and wherever it is lower, the vacancy costs less by as much.", "An element's sites are numbered in the order in which the structure lists them."], "caution": "The crystal's structure or ground state is in some doubt; see the notes after the results.", "values": {"formation_energy_with_its_atom_put_in_its_element_eV": 1.9, "the_same_with_no_atom_moved_eV": 2.4, "element_as": "graphite (space group P6_3/mmc)", "change_of_net_moment_muB": 0.0}, "structure": {"cell": {"a": 5.464, "b": 5.465, "c": 7.403, "beta": 102.31}, "sites": [["La", "4a", 0, 0.075, 0], ["Co", "4a", 0.0582, 0.4271, 0.6934], ["C", "4a", 0.332, 0.1773, 0.7717], ["C", "4a", 0.4836, 0.0765, 0.9238]], "relaxed_in": "r²SCAN", "starting_structure": "a calculated one from the Materials Project"}, "ground_state": {"method": "r²SCAN", "program": "dft", "energy_above_hull_meV_per_atom": 0, "magnetic_order": "none"}, "notes_on_the_results": {"notes": ["Of the sites that DFT relaxed, the cheapest is C2.", "Relaxing moves the nearest atom, C, by 0.14 Å outwards.", "A learned potential (PET-OMat) gave DFT its first guesses, and found no other low minimum by pushing the atoms around this vacancy. Also relaxed: C1, 0.08 eV higher (its largest move is Co's 0.25 Å).", "The remaining notes are on the crystal's structure and ground state.", "The ground state's bands, in r²SCAN, touch or overlap only slightly, and that functional can close a real gap."]}, "run_times": {"this_property": ["The learned potential PET-OMat, relaxations of a supercell with a vacancy (63 atoms, 2 defect positions): 44 s on 16 vCPUs (AMD EPYC).", "r²SCAN relaxation in a fixed cell, 4 runs (24 k-points): from 55 s (64 atoms, 5 steps) to 11 min (63 atoms, spin-polarised, 5 steps) on 16 vCPUs, summing to 17 min.", "r²SCAN single point, 8 runs: from 20 s (8 atoms, 1,440 k-points) to 11 min (63 atoms, 180 k-points) on 16 vCPUs, summing to 43 min.", "r²SCAN single point (8 atoms, 192 k-points): 25 s on 4 vCPUs (Intel Xeon).", "r²SCAN single point (63 atoms, 180 k-points, spin-polarised): 5.7 min on 32 vCPUs (AMD EPYC).", "Together these used 19 vCPU-hours.", "Its runs, timed or not, include those on the perfect crystal, but not any shared ones behind its element's energy."]}}